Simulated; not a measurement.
{"formula": "Ca3Pt8Ge", "space_group": "R3m", "property": "plasma frequency and Fermi velocity", "method": {"name": "r²SCAN", "program": "The DFT code and BoltzTraP2 26.3.1", "known_error": "In our tests on 28 metals, its plasma frequencies missed the measured ones by 13% in the median and were mostly too high, most of all in the magnets Fe and FeSn, at 1.7 and 2.6 times the measured."}, "notes": ["BoltzTraP2 interpolated the bands from 663 irreducible k-points. The sums over the Fermi surface are at 300 K, without spin–orbit coupling. The plasma frequency is Drude's, unscreened. All electrons are taken to have one mean free path λ, which isn't calculated. Correlations that make electrons heavier are left out."], "structure": {"cell": {"a": 5.413, "c": 26.495}, "sites": [["Ca", "3a", 0, 0, 0], ["Ca", "3a", 0, 0, 0.1321], ["Ca", "3a", 0, 0, 0.5208], ["Pt", "3a", 0, 0, 0.317], ["Pt", "3a", 0, 0, 0.8195], ["Pt", "9b", 0.164, 0.836, 0.4035], ["Pt", "9b", 0.1671, 0.8329, 0.9015], ["Ge", "3a", 0, 0, 0.6626]], "relaxed_in": "r²SCAN", "starting_structure": "a calculated one from the Alexandria database"}, "values": {"plasma_frequency_eV": 3.63, "rms_fermi_velocity_1e5_m_per_s": 4.01, "resistivity_times_mean_free_path_1e-16_ohm_m2": 16.0, "lowest_plasma_frequency_eV": 3.53, "highest_plasma_frequency_eV": 3.68, "resistivity_times_mean_free_path_along_best_axis_1e-16_ohm_m2": 15.7, "resistivity_times_mean_free_path_along_worst_axis_1e-16_ohm_m2": 16.9}, "ground_state": {"method": "r²SCAN", "program": "dft", "energy_above_hull_meV_per_atom": 76, "magnetic_order": "none"}, "notes_on_the_results": {"notes": ["The plasma frequency is 3.68 eV in the ab plane and 3.53 along c, with a root mean square of 3.63. On their own k-mesh, these sums have 0.59 states per eV and atom at the Fermi level.", "The resistivity times λ is 15.7 × 10⁻¹⁶ Ω m² in the ab plane and 16.9 along c, with a harmonic mean of 16.0."]}, "run_times": {"this_property": ["r²SCAN single point with band energies (12 atoms, 242 k-points, bands at 48 k-points): 49 s on 4 vCPUs (Intel Xeon).", "r²SCAN single point with band energies, 6 runs (12 atoms, 242 k-points): from 19 s (bands at 98 k-points) to 96 s (bands at 663 k-points) on 16 vCPUs (Intel Xeon), summing to 6.7 min.", "BoltzTraP2, band interpolation and Boltzmann transport, 4 runs (12 atoms, 7 bands): from 3 s (48 irreducible k-points) to 5 s (663 irreducible k-points) on 4 vCPUs (AMD EPYC), summing to 14 s.", "Together these used 1.9 vCPU-hours."]}}